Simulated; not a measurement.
{"material": "Pt(111) on Y₂SiO₅(−111) (X2 oxyorthosilicate structure)", "family": "metal films on oxides and halides", "design": {"metal": "Pt(111)", "substrate": "Y2SiO5(-111)"}, "interface": "Pt(111) on Y₂SiO₅(−111) (X2 oxyorthosilicate structure)", "metal_structure": "fcc", "model": "A clean film on a clean face, at 0 K. It is strained to a common cell with at least six of its atoms to a layer, and never to a smaller one or a multiple of that, even where the two lattices match, so it usually meets the face at many different sites. The work of adhesion is the work to part them, or twice the metal's surface energy if that is less. The contact angle follows from it by the Young–Dupré equation.", "method": "r²SCAN+rVV10 with PAW at 450 eV, in the DFT code. The learned potential PET-MAD searched for the face's reconstruction and the film's placing, and DFT relaxed the lowest that it found, with the ceramic's lower half held and the film's outer layers rigid. There is no dipole correction. Each material's crystal and surface energy, and an insulator's band edges, were calculated once beforehand, and aren't among this design's timed runs.", "check_against_measurements": {"summary": "The work of adhesion was compared with published wetting, mostly read at second hand (Harding 1970, Ogino 1973, Li 1992, Gladkikh 2015, and others). Nearly all is of liquid drops, whose works were divided by 0.78, the median ratio of the liquids' measured tensions to the calculated surface energies. On 46 pairs, changes were 0.73 J/m² off, against 0.84 for predicting none, but changes of substrate alone were no better than predicting none, and Fe, Co and Ni on silica came out about 1 J/m² too low. So the least change is supported only for a change of metal. A single contact angle, fitted to all pairs, does better, at 0.60. Pairs that reacted in the laboratory were left out, though some are allowed here, such as Ti on MgO. The angle was not scored, and the height and the barrier are unchecked. Three pairs that were found later, on Y₂O₃ and BaTiO₃, were missed by 0.4 to 0.6 J/m², and leave those figures nearly as they are. Only 16 of the listed crystals were compared, so the rest are unchecked, as are films of Sb, Bi and compounds.", "properties": {"work of adhesion": {"bar": "missed, with an error in a change of 0.73 J/m² where at most 0.45 was allowed, and 73% of signs right where 80% were needed", "least_change_taken_as_resolved": "0.8 J/m²"}}, "failed": {"a work of adhesion's change between two substrates": "an error in a change of 0.68 J/m², against a bar of 0.45 and 0.60 for predicting no change"}}, "known_limit": "The work to part is the strained film's, while the metal's surface energy is the unstrained one. The contact angle, the cap on the work of adhesion and any interface energy therefore mix the two, and may be biased where the strain changes the film's area by over 5%, as it does in this cell. The size of that bias wasn't calculated.", "work_of_adhesion_J_per_m2": 1.21, "work_to_part_J_per_m2": 1.21, "work_to_part_before_sides_relax_J_per_m2": 1.41, "work_to_part_by_PET_MAD_J_per_m2": 0.89, "given_back_as_sides_relax_J_per_m2": {"film": 0.03, "ceramic": 0.18}, "contact_angle_degrees": 115, "metal_surface_energy_J_per_m2": 2.1, "ceramic_surface_energy_mean_of_both_faces_J_per_m2": 1.4, "first_layer_above_highest_ceramic_atom_angstrom": 2.1, "first_layer_to_nearest_ceramic_atom": {"Pt–O": {"least_angstrom": 2.06, "mean_angstrom": 3.11, "film_atoms": 12, "film_atoms_near_the_least": 2, "near_means_within_angstrom": 0.35}, "Pt–Y": {"least_angstrom": 2.78, "mean_angstrom": 3.59, "film_atoms": 12, "film_atoms_near_the_least": 3, "near_means_within_angstrom": 0.35}, "Pt–Si": {"least_angstrom": 3.31, "mean_angstrom": 4.43, "film_atoms": 12, "film_atoms_near_the_least": 3, "near_means_within_angstrom": 0.35}}, "in_the_top_angstrom_of_a_cell_of_the_bare_face": "4 O and 2 Y", "area_angstrom2": 75.7, "film_principal_strains": [-0.0075, -0.0472], "angle_as_laid_between_film_shortest_in_plane_bond_and_face_shortest_repeat_degrees": 0.0, "k_mesh": [3, 3, 1], "electron_barrier_with_HSE06_edges_eV": 3.9, "ceramic_HSE06_gap_on_its_mesh_eV": 6.59, "barrier_range_over_the_middle_atoms_eV": 0.68, "barrier_definition": "The bulk's HSE06 conduction edge, lined up on the electrostatic potential at the slab's middle atoms, less the slab's r²SCAN+rVV10 Fermi level. The range is the span of those atoms' line-ups. That span is between single sites of a thin, relaxed slab, and isn't the mean's error. In 173 test designs the innermost atoms alone moved the mean by at most about 0.25 eV.", "bulk_HSE06_and_r2SCAN_edges_seconds_on_16_CPUs": 223, "crystals": ["Y₂SiO₅ is indexed in C2/c, with a = 14.403 Å, b = 6.693 Å, c = 10.373 Å, β = 122.2°, as DFT relaxed it. It started from the Crystallography Open Database's entry 1542007, which PET-MAD relaxed first."], "structure_relaxed_by_PET_MAD": {"cell_angstrom": [[0.085, 7.94, 0.0], [-9.538, 0.0, 0.0], [0.0, 0.0, 30.888]], "elements": ["O", "O", "Y", "O", "O", "Y", "O", "Si", "O", "Y", "Y", "O", "O", "O", "Si", "O", "O", "Si", "O", "O", "O", "Y", "Y", "O", "Si", "O", "Y", "O", "O", "Y", "O", "O", "O", "O", "Y", "O", "O", "Y", "O", "Si", "O", "Y", "Y", "O", "O", "O", "Si", "O", "O", "Si", "O", "O", "O", "Y", "Y", "O", "Si", "O", "Y", "O", "O", "Y", "O", "O", "Pt", "Pt", "Pt", "Pt", "Pt", "Pt", "Pt", "Pt", "Pt", "Pt", "Pt", "Pt", "Pt", "Pt", "Pt", "Pt", "Pt", "Pt", "Pt", "Pt", "Pt", "Pt", "Pt", "Pt", "Pt", "Pt", "Pt", "Pt", "Pt", "Pt", "Pt", "Pt", "Pt", "Pt", "Pt", "Pt", "Pt", "Pt", "Pt", "Pt", "Pt", "Pt", "Pt", "Pt", "Pt", "Pt", "Pt", "Pt"], "positions_angstrom": [[-7.999, 5.93, 5.5], [-3.49, 0.671, 5.676], [-0.515, 5.414, 5.823], [-5.55, 6.91, 6.27], [-6.074, 1.439, 6.547], [-7.879, 0.114, 6.346], [-2.186, 4.026, 6.318], [-4.835, 0.364, 6.511], [-0.557, 7.296, 6.732], [-6.557, 5.156, 7.059], [-1.949, 1.122, 7.151], [-9.173, 1.95, 7.126], [-9.205, 4.611, 7.642], [-4.619, 4.204, 7.642], [-2.986, 4.218, 7.715], [-4.214, 0.438, 8.06], [-7.638, 6.921, 8.176], [-8.74, 3.122, 8.179], [-7.147, 3.366, 8.405], [-2.71, 2.829, 8.592], [-2.463, 5.534, 8.537], [-0.366, 6.321, 9.042], [-5.153, 2.339, 9.008], [-1.608, 0.215, 9.237], [-7.025, 7.272, 9.664], [-9.395, 2.911, 9.652], [-3.55, 7.168, 9.814], [-5.685, 6.387, 9.869], [-6.86, 0.904, 9.85], [-1.734, 2.018, 10.497], [-8.217, 6.623, 10.564], [-3.86, 1.212, 10.728], [-5.636, 3.356, 10.952], [-1.232, 5.764, 11.086], [-7.737, 2.49, 11.146], [-2.66, 3.589, 11.855], [-3.745, 6.049, 11.864], [-5.895, 5.289, 11.917], [-0.068, 1.536, 11.991], [-2.404, 5.156, 12.048], [-7.889, 4.247, 12.465], [-4.324, 2.182, 12.697], [-9.092, 6.044, 12.674], [-7.002, 6.909, 13.276], [-6.692, 1.679, 12.979], [-2.339, 1.088, 13.209], [-0.745, 1.323, 13.448], [-1.785, 5.486, 13.54], [-5.371, 4.095, 13.73], [-6.48, 0.342, 13.923], [-4.857, 0.278, 14.045], [-0.224, 7.791, 14.014], [-0.315, 2.514, 14.475], [-7.606, 3.269, 14.58], [-2.83, 7.286, 14.621], [-8.849, 5.087, 14.913], [-4.585, 4.134, 15.181], [-7.296, 0.767, 15.262], [-1.486, 4.243, 15.425], [-3.402, 3.036, 14.996], [-3.814, 5.513, 15.522], [-8.682, 7.067, 15.794], [-5.914, 3.788, 16.107], [-1.331, 6.603, 16.17], [-10.756, 3.891, 18.285], [-13.144, 5.245, 18.316], [-5.97, 3.911, 18.202], [-8.36, 5.232, 18.32], [-10.766, 6.554, 18.224], [-13.124, 7.894, 18.275], [-5.968, 6.576, 18.306], [-8.335, 7.902, 18.439], [-10.794, 1.286, 18.3], [-13.145, 2.577, 18.29], [-6.032, 1.255, 18.309], [-8.399, 2.593, 18.268], [-10.528, 2.587, 20.759], [-12.889, 3.917, 20.714], [-5.757, 2.598, 20.687], [-8.141, 3.904, 20.74], [-10.5, 5.254, 20.691], [-12.875, 6.557, 20.737], [-5.739, 5.208, 20.674], [-8.096, 6.541, 20.773], [-10.469, 7.867, 20.687], [-12.922, 1.266, 20.73], [-5.7, 7.878, 20.75], [-8.154, 1.281, 20.781], [-10.274, 1.266, 23.121], [-12.645, 2.589, 23.121], [-5.506, 1.266, 23.121], [-7.876, 2.589, 23.121], [-10.246, 3.912, 23.121], [-12.616, 5.236, 23.121], [-5.477, 3.912, 23.121], [-7.848, 5.236, 23.121], [-10.218, 6.559, 23.121], [-12.588, 7.882, 23.121], [-5.449, 6.559, 23.121], [-7.819, 7.882, 23.121], [-11.836, 3.912, 25.388], [-14.206, 5.236, 25.388], [-7.067, 3.912, 25.388], [-9.437, 5.236, 25.388], [-11.807, 6.559, 25.388], [-14.178, 7.882, 25.388], [-7.039, 6.559, 25.388], [-9.409, 7.882, 25.388], [-11.864, 1.266, 25.388], [-14.234, 2.589, 25.388], [-7.095, 1.266, 25.388], [-9.465, 2.589, 25.388]]}, "structure_relaxed_by_DFT": {"cell_angstrom": [[0.085, 7.94, 0.0], [-9.538, 0.0, 0.0], [0.0, 0.0, 30.888]], "elements": ["O", "O", "Y", "O", "O", "Y", "O", "Si", "O", "Y", "Y", "O", "O", "O", "Si", "O", "O", "Si", "O", "O", "O", "Y", "Y", "O", "Si", "O", "Y", "O", "O", "Y", "O", "O", "O", "O", "Y", "O", "O", "Y", "O", "Si", "O", "Y", "Y", "O", "O", "O", "Si", "O", "O", "Si", "O", "O", "O", "Y", "Y", "O", "Si", "O", "Y", "O", "O", "Y", "O", "O", "Pt", "Pt", "Pt", "Pt", "Pt", "Pt", "Pt", "Pt", "Pt", "Pt", "Pt", "Pt", "Pt", "Pt", "Pt", "Pt", "Pt", "Pt", "Pt", "Pt", "Pt", "Pt", "Pt", "Pt", "Pt", "Pt", "Pt", "Pt", "Pt", "Pt", "Pt", "Pt", "Pt", "Pt", "Pt", "Pt", "Pt", "Pt", "Pt", "Pt", "Pt", "Pt", "Pt", "Pt", "Pt", "Pt", "Pt", "Pt"], "positions_angstrom": [[-7.999, 5.93, 5.5], [-3.49, 0.671, 5.676], [-0.515, 5.414, 5.823], [-5.55, 6.91, 6.27], [-6.074, 1.439, 6.547], [-7.879, 0.114, 6.346], [-2.186, 4.026, 6.318], [-4.835, 0.364, 6.511], [-0.557, 7.296, 6.732], [-6.557, 5.156, 7.059], [-1.949, 1.122, 7.151], [-9.173, 1.95, 7.126], [-9.205, 4.611, 7.642], [-4.619, 4.204, 7.642], [-2.986, 4.218, 7.715], [-4.214, 0.438, 8.06], [-7.638, 6.921, 8.176], [-8.74, 3.122, 8.179], [-7.147, 3.366, 8.405], [-2.71, 2.829, 8.592], [-2.463, 5.534, 8.537], [-0.366, 6.321, 9.042], [-5.153, 2.339, 9.008], [-1.608, 0.215, 9.237], [-7.025, 7.272, 9.664], [-9.395, 2.911, 9.652], [-3.55, 7.168, 9.814], [-5.685, 6.387, 9.869], [-6.86, 0.904, 9.85], [-1.734, 2.018, 10.497], [-8.217, 6.623, 10.564], [-3.86, 1.212, 10.728], [-5.627, 3.352, 10.953], [-1.216, 5.741, 11.088], [-7.734, 2.492, 11.132], [-2.648, 3.582, 11.881], [-3.747, 6.035, 11.826], [-5.887, 5.284, 11.899], [-0.064, 1.536, 11.985], [-2.404, 5.158, 12.047], [-7.87, 4.248, 12.45], [-4.316, 2.177, 12.684], [-9.085, 6.043, 12.65], [-6.998, 6.896, 13.308], [-6.672, 1.667, 12.962], [-2.332, 1.089, 13.238], [-0.731, 1.316, 13.445], [-1.808, 5.52, 13.542], [-5.325, 4.104, 13.718], [-6.461, 0.339, 13.92], [-4.839, 0.264, 14.036], [-0.205, 7.786, 14.009], [-0.29, 2.51, 14.463], [-7.586, 3.262, 14.542], [-2.812, 7.309, 14.672], [-8.833, 5.063, 14.859], [-4.579, 4.131, 15.188], [-7.274, 0.779, 15.256], [-1.458, 4.25, 15.387], [-3.395, 3.031, 15.038], [-3.816, 5.51, 15.583], [-8.614, 7.028, 15.739], [-5.93, 3.793, 16.078], [-1.27, 6.543, 16.136], [-10.764, 3.908, 18.235], [-13.145, 5.265, 18.187], [-5.979, 3.927, 18.175], [-8.363, 5.248, 18.248], [-10.764, 6.573, 18.193], [-13.134, 7.914, 18.201], [-5.974, 6.59, 18.231], [-8.338, 7.919, 18.362], [-10.804, 1.297, 18.234], [-13.151, 2.59, 18.209], [-6.035, 1.267, 18.26], [-8.412, 2.607, 18.251], [-10.564, 2.592, 20.675], [-12.917, 3.925, 20.601], [-5.784, 2.601, 20.617], [-8.168, 3.914, 20.654], [-10.53, 5.255, 20.62], [-12.915, 6.561, 20.62], [-5.764, 5.216, 20.594], [-8.127, 6.552, 20.673], [-10.51, 7.874, 20.606], [-12.96, 1.273, 20.642], [-5.74, 7.881, 20.664], [-8.192, 1.284, 20.696], [-10.292, 1.263, 23.01], [-12.662, 2.587, 23.01], [-5.523, 1.263, 23.01], [-7.893, 2.587, 23.01], [-10.264, 3.91, 23.01], [-12.634, 5.234, 23.01], [-5.495, 3.91, 23.01], [-7.865, 5.234, 23.01], [-10.235, 6.557, 23.01], [-12.606, 7.88, 23.01], [-5.466, 6.557, 23.01], [-7.837, 7.88, 23.01], [-11.853, 3.91, 25.276], [-14.223, 5.234, 25.276], [-7.084, 3.91, 25.276], [-9.455, 5.234, 25.276], [-11.825, 6.557, 25.276], [-14.195, 7.88, 25.276], [-7.056, 6.557, 25.276], [-9.426, 7.88, 25.276], [-11.882, 1.263, 25.276], [-14.252, 2.587, 25.276], [-7.113, 1.263, 25.276], [-9.483, 2.587, 25.276]]}, "run_times": ["search of a film's placings with PET-MAD (112 atoms): 138 s on 16 vCPUs (AMD EPYC).", "r²SCAN+rVV10 relaxation of a slab, 5 runs (48 to 112 atoms): 74 to 289 s each on 16 vCPUs (AMD EPYC).", "r²SCAN+rVV10 levels of a slab (112 atoms): 205 s on 16 vCPUs (Intel Xeon)."]}